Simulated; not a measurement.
{"formula": "Ca2RhIn6", "space_group": "P-3m1", "property": "plasma frequency and Fermi velocity", "method": {"name": "r²SCAN", "program": "The DFT code and BoltzTraP2 26.3.1", "known_error": "In our tests on 28 metals, its plasma frequencies missed the measured ones by 13% in the median and were mostly too high, most of all in the magnets Fe and FeSn, at 1.7 and 2.6 times the measured."}, "notes": ["BoltzTraP2 interpolated the bands from 349 irreducible k-points. The sums over the Fermi surface are at 300 K, without spin–orbit coupling. The plasma frequency is Drude's, unscreened. All electrons are taken to have one mean free path λ, which isn't calculated. Correlations that make electrons heavier are left out."], "structure": {"cell": {"a": 6.355, "c": 6.294}, "sites": [["Ca", "2d", "1/3", "2/3", 0.1477], ["Rh", "1a", 0, 0, 0], ["In", "6i", 0.1713, 0.8287, 0.6907]], "relaxed_in": "r²SCAN", "starting_structure": "a calculated one from the Alexandria database"}, "values": {"plasma_frequency_eV": 4.36, "rms_fermi_velocity_1e5_m_per_s": 5.9, "resistivity_times_mean_free_path_1e-16_ohm_m2": 16.5, "lowest_plasma_frequency_eV": 4.16, "highest_plasma_frequency_eV": 4.74, "resistivity_times_mean_free_path_along_best_axis_1e-16_ohm_m2": 14.2, "resistivity_times_mean_free_path_along_worst_axis_1e-16_ohm_m2": 18.0}, "ground_state": {"method": "r²SCAN", "program": "dft", "energy_above_hull_meV_per_atom": 102, "magnetic_order": "none"}, "notes_on_the_results": {"notes": ["The plasma frequency is 4.16 eV in the ab plane and 4.74 along c, with a root mean square of 4.36. On their own k-mesh, these sums have 0.51 states per eV and atom at the Fermi level.", "The resistivity times λ is 18.0 × 10⁻¹⁶ Ω m² in the ab plane and 14.2 along c, with a harmonic mean of 16.5."]}, "run_times": {"this_property": ["r²SCAN single point with band energies (9 atoms, 180 k-points, bands at 62 k-points): 12 s on 4 vCPUs (AMD EPYC).", "r²SCAN single point with band energies, 4 runs (9 atoms, 180 k-points): from 10 s (bands at 349 k-points) to 14 s (bands at 320 k-points) on 16 vCPUs (AMD EPYC), summing to 48 s.", "BoltzTraP2, band interpolation and Boltzmann transport, 3 runs (9 atoms, 5 bands): from 5 s (62 irreducible k-points) to 7 s (126 irreducible k-points) on 4 vCPUs (AMD EPYC), summing to 18 s.", "Together these used 15 vCPU-minutes."]}}